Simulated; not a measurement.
{"formula": "Sr2TaMoO6", "space_group": "Fm-3m", "property": "magnetic ground state among collinear orders", "method": {"name": "r²SCAN+U (U = 2.7 eV on Mo)", "program": "dft", "known_error": "On oxides and halides with a U in our tests, it told rightly whether a magnet has a net moment or is an antiferromagnet in 158 of 184, missed measured ordered moments by 0.3 μB on average, and gave an order to 10 of 11 that really have none. Its competing phases and elements may have used any of our builds. Put on one zero, their energies agreed within 0.13 meV per atom in nine of ten, but about one magnetic run in fifty ended in another state."}, "notes": ["The moments are spins alone, and a site's is that within a sphere whose radius is about 0.4 of its atom's shortest bond. That holds only a third to three quarters of a 4d or 5d ion's spin.", "The values with spin–orbit coupling rest on a further run, with no atom moved and the spins started along c. All the others leave it out.", "The gap in r²SCAN+U may be too narrow, but a U on Mo or W can also open a gap in a crystal that is really a metal."], "caution": "Some of these results are doubtful; see the notes after them.", "values": {"magnetic_order": "antiferromagnetic", "kind_of_order_is_decided_in_this_method": true, "net_moment_μB_per_formula_unit": 0.0, "site_moments_μB": {"Mo": [1.61, -1.61]}, "with_spin_orbit": {"sizes_of_spin_moments_μB": {"Mo": 1.6}}, "without_it_on_the_same_k_points": {"sizes_of_spin_moments_μB": {"Mo": 1.61}}, "list_of_orders": [{"order": "the ground state's order (spins opposed in 2/3 of the Mo–Mo pairs at 5.73 Å)", "energy_meV_per_magnetic_atom": -68}, {"order": "spins opposed in half of the Mo–Mo pairs at 5.73 Å", "energy_meV_per_magnetic_atom": -55}, {"order": "parallel spins", "energy_meV_per_magnetic_atom": 0}, {"order": "no moments", "energy_meV_per_magnetic_atom": 2171}]}, "structure": {"cell": {"a": 8.101}, "sites": [["Sr", "8c", 0.25, 0.25, 0.25], ["Ta", "4a", 0, 0, 0], ["Mo", "4b", 0.5, 0.5, 0.5], ["O", "24e", 0.2433, 0, 0]], "relaxed_in": "r²SCAN+U (U = 2.7 eV on Mo)", "starting_structure": "a calculated one from the Alexandria database"}, "ground_state": {"method": "r²SCAN+U", "program": "dft", "energy_above_hull_meV_per_atom": 22}, "notes_on_the_results": {"notes": ["By their coarse meshes of k-points, the list's energies can be several meV off.", "The crystal lies 22 meV per atom above another structure of this formula, one from Alexandria in space group P2_1/c.", "Spins are opposed in 2/3 of the Mo–Mo pairs at 5.73 Å and in none at 8.10 Å. The spins form alternating (100) layers, 4.1 Å apart.", "This is the lowest state found from four collinear starts. The list's distances and energies, per Mo, are from rougher runs with fewer k-points, on the structure relaxed from parallel spins. With the two compared states relaxed and with the full k-points, this state lies 69 meV per Mo below parallel spins. In the list, the state at +2171 is a metal."]}}